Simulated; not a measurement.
{"formula": "Cu2SiTe3", "space_group": "Cc", "property": "point defect", "of": {"defect": "Si vacancy"}, "method": {"name": "HSE06 supercell at one k-point, with the atoms held where r²SCAN+rVV10 left them after a search in PBEsol, and corrected for its size", "program": "VASP 6.6.1, with our DFT code for the band gap and the permittivities, and pydefect 0.10.1 for the correction"}, "notes": ["Each charge's spin was chosen at a k-point that splits degenerate levels, and in PBEsol unless another came close there, so a higher one may be the true one.", "The remaining notes are on the crystal's structure and ground state.", "The ground state's two gaps alone don't show whether spin–orbit coupling has inverted the bands.", "r²SCAN+rVV10 puts Cu's and Ag's filled d levels too high, so such a compound's gap is typically 0.6 to 1.1 eV too narrow, and can close.", "With spin–orbit coupling a gap in r²SCAN+rVV10 is usually too narrow, unless the bands are inverted, so it needn't be nearer the real one than the gap without."], "caution": "Some of these results are doubtful; see the notes after them.", "structure": {"cell": {"a": 7.191, "b": 12.532, "c": 7.208, "beta": 108.97}, "sites": [["Cu", "4a", 0, 0.0851, 0], ["Cu", "4a", 0.0127, 0.2534, 0.5045], ["Si", "4a", 0.0219, 0.415, 0.0201], ["Te", "4a", 0.3799, 0.084, 0.1345], ["Te", "4a", 0.3858, 0.2481, 0.6329], ["Te", "4a", 0.391, 0.4151, 0.1265]], "relaxed_in": "r²SCAN+rVV10", "starting_structure": "a calculated one from the Materials Project"}, "values": {"host_band_gap_eV": 0.87}, "ground_state": {"method": "r²SCAN+rVV10", "program": "our DFT code", "energy_above_hull_meV_per_atom": 21, "magnetic_order": "none"}, "notes_on_the_results": {"notes": ["Charges from +2 to −4 were calculated, in a supercell of 48 atoms whose images lie 11.0 Å apart. There, at one mean-value k-point, away from Γ, VASP relaxed 39 defect structures with PBEsol, and then, with r²SCAN+rVV10, the best at each charge that the defect held. A relaxation stops, often at its first step in the second functional, once it is predicted to gain under 4 meV more in the first or 8 meV in the second, and that gain is counted. One that runs out of steps may have up to 50 meV left. The size correction (after Kumagai and Oba) uses a static permittivity of 11.8 to 14.0 by axis, from our DFT code's perturbation theory with r²SCAN. That functional gives this crystal a direct gap of only 0.52 eV, so the permittivity is a rough one, from a coarse k-mesh that avoids the points of high symmetry.", "VASP then ran HSE06 on four of the defect's structures and on the perfect cell, with the atoms held. Those are the states that were stable in r²SCAN or might become so, and the hybrid hasn't tested any other charge. The valence-band top is the perfect cell's highest level, moved by r²SCAN's step from its k-point to the true top, and the gap of 0.9 eV is HSE06's by our DFT code. These values leave out spin–orbit coupling, which narrows the ground state's gap by 0.15 eV.", "A carrier is widely spread in the hybrid. In so small a cell its exchange with itself and the size correction then make its level too deep, so that isn't settled.", "As the Fermi level rises through the gap, the defect's charge seems to go from 0 to −1, then −2, then −3. (0/−1) isn't settled: at a charge of 0, a further hole may well be held like the one before it, but this method can't show by how much. (−1/−2) isn't settled, and came out 0.48 eV above the valence-band top and 0.40 eV below the conduction-band bottom. (−2/−3) isn't settled, and came out 0.86 eV above the valence-band top and 0.01 eV below the conduction-band bottom. It isn't known whether the defect can turn positive.", "Counting from the valence-band top, the study from r²SCAN+rVV10's energies, in the same gap, has (0/−1) not settled; (−1/−2) not settled. Not all of that study's levels are settled.", "At a charge of −3, with one unpaired electron, its 4 nearest Te (at first 2.51 to 2.63 Å away) move about 0.2 Å inwards. At a charge of −2, with two unpaired electrons and 36% of the atoms' spin on two Te, its 4 nearest Te (at first 2.51 to 2.63 Å away) move about 0.15 Å inwards. At a charge of −1, with one unpaired electron and 50% of the atoms' spin on two Te, its 4 nearest Te (at first 2.51 to 2.63 Å away) move about 0.25 Å inwards.", "At a charge of −1 and −2 a carrier has a wide orbital, which in so small a cell gains up to 0.11 eV too much by exchange with itself, so it may be bound that much less.", "At a charge of −2 or above, the vacancy's holes can bond the anions around it in many ways. So further starting structures brought those anions together, or moved one towards the empty site. The most promising new structures, if any, were also relaxed in r²SCAN+rVV10, and count where it finds them clearly lower. A still lower one isn't ruled out. That near the conduction-band bottom, and at so high a charge, (−2/−3) may not lie in the gap at all, given the error of the correction for the cell's size.", "The study in r²SCAN has these doubts, which the hybrid hasn't tested. With the Fermi level at the conduction-band bottom, Cu on Si's site and a distant vacancy of Cu together cost 1.3 eV less, so there this vacancy may turn into such a pair.", "The remaining notes are on the crystal's structure and ground state.", "Only estimates put some other structures of this formula higher, so one may still be lower. They rest on stored DFT results in our DFT code's r²SCAN, shifted by a fit to the scale of our DFT code's r²SCAN+rVV10. Only the shift depends on structures that a learned potential relaxed."], "on_the_method": {"known_error": "This sort of defect wasn't checked systematically, but donors' levels deeper than 0.1 eV were 0.3 eV from measured ones on average, and anion vacancies' 0.5 eV."}}, "run_times": {"this_property": ["Our DFT code, r²SCAN single point (12 atoms, 36 k-points): 15 s on 4 vCPUs (Intel Xeon 6975P-C).", "Our DFT code, r²SCAN single point (12 atoms, 135 k-points): 18 s on 16 vCPUs (AMD EPYC).", "Our DFT code, r²SCAN single point with band energies (12 atoms, 80 k-points, bands at 146 k-points): 3 s on one H100 GPU.", "Our DFT code, r²SCAN single point with band energies (12 atoms, 80 k-points, bands at 37 k-points): 42 s on 4 vCPUs (Intel Xeon Platinum 8488C).", "Our DFT code, r²SCAN single point with band energies (12 atoms, 80 k-points, bands at 15 k-points): 9 s on 16 vCPUs (AMD EPYC).", "Our DFT code, HSE06 single point with band energies (12 atoms, 60 k-points, bands at 4 k-points): 4.3 min on 16 vCPUs (AMD EPYC).", "Our DFT code, HSE06 single point (12 atoms, 60 k-points): 3.3 min on 16 vCPUs (AMD EPYC).", "Our DFT code, r²SCAN single point with band energies (12 atoms, 4×4×4 k-mesh, bands at 4 k-points): 17 s on 4 vCPUs (Intel Xeon 6975P-C).", "Our DFT code, r²SCAN DFPT permittivity and Born charges with their ground state (12 atoms, 3×3×3 k-mesh): 14 min on 4 vCPUs (Intel Xeon 6975P-C).", "Our DFT code, r²SCAN DFPT Γ-point phonons with their ground state (12 atoms, 3×3×3 k-mesh): 40 min on 16 vCPUs (Intel Xeon).", "pydefect, finite-size charge corrections, 33 runs: 2 to 3 s each on 4 vCPUs, summing to 71 s.", "Its runs, timed or not, include those on the perfect crystal, and the semilocal search for the defect's structures."]}}